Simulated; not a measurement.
{"formula": "BaSrZn2Si2", "space_group": "P-3m1", "property": "band gap", "method": {"name": "HSE06, without phonons or spin–orbit coupling", "program": "dft", "known_error": "In our tests HSE06 closed several narrow gaps, of up to 0.3 eV, and an optical one of 0.75 eV. A zero can also be false where the real crystal has a lower symmetry."}, "values": {"band_gap_eV": 0.0}, "structure": {"cell": {"a": 4.313, "c": 9.431}, "sites": [["Ba", "1a", 0, 0, 0], ["Sr", "1b", 0, 0, 0.5], ["Zn", "2d", "1/3", "2/3", 0.2631], ["Si", "2d", "1/3", "2/3", 0.7392]], "relaxed_in": "r²SCAN", "starting_structure": "a calculated one from the Open Quantum Materials Database"}, "ground_state": {"method": "r²SCAN", "program": "dft", "energy_above_hull_meV_per_atom": 0, "band_gap_eV": 0.0, "magnetic_order": "none"}, "run_times": {"this_property": ["HSE06 single point with band energies (6 atoms, 144 k-points, bands at 3 k-points): 61 s on 16 vCPUs (AMD EPYC)."]}}